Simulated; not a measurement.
{"formula": "ZrFe4Pt", "space_group": "F-43m", "property": "optical response and colour of a metal", "method": {"name": "r²SCAN", "program": "dft", "known_error": "In our tests on 21 metals, its reflectance near 633 nm missed the measured one by 4 percentage points in the median, but by 19 to 28 in copper, TiN and AuAl₂, and in an earlier test by 38 in VN."}, "notes": ["The spectrum is that of independent particles, without local fields or spin–orbit coupling. The free electrons' damping isn't calculated, but taken as 0.1 eV. The transitions between bands are smeared by 0.1 eV, and their lifetimes, which would smooth peaks and dips, are left out.", "A reflectance is a flat surface's at normal incidence, and the colour is that of its mirror reflection in daylight. They and ε are means over polarisations. The film is free-standing and has that mean ε, and the sunlight is AM1.5G. The sphere is far smaller than the wavelength, and a value for a range is a mean over photon energy.", "These are the figures of the magnetic order that is given, and can change much with that order. The plasma energy and colour can be far off if the moments are false.", "The lowest plasmon is taken as the first energy at which ε₁ rises through zero with an ε₂ under 2, or under 5 if that zero is sharp. The strongest peak of energy loss can lie far higher. Over 8 eV ε₁ often grazes zero, so the plasmon can be many eV wide, and another zero could have counted. Its energy hasn't been tested against measurement.", "The remaining notes are on the crystal's structure and ground state.", "r²SCAN puts the magnetic metals Cr, Fe and Co too low in energy beside many of their compounds, so one that has been made can seem unstable, most of all where that element is among its competing phases.", "r²SCAN can give a metal moments that are too large, or that the real one lacks, and can choose the wrong order."], "structure": {"cell": {"a": 6.919}, "sites": [["Zr", "4a", 0, 0, 0], ["Fe", "16e", 0.6246, 0.6246, 0.6246], ["Pt", "4c", 0.25, 0.25, 0.25]], "relaxed_in": "r²SCAN", "starting_structure": "a calculated one from the Alexandria database"}, "values": {"unscreened_plasma_energy_of_free_electrons_eV": 2.98, "lowest_plasmon_eV": 16.06, "interband_onset_eV": null, "reflectance_percent": {"450 nm": 53, "550 nm": 60, "633 nm": 63, "650 nm": 63}, "permittivity_at_633_nm": {"ε1": -5.2, "ε2": 29}, "interband_ε2": {"0.5 eV": 54, "0.75 eV": 53, "1 eV": 57, "1.25 eV": 42, "1.5 eV": 39, "2 eV": 29, "3 eV": 14, "5 eV": 10}, "plasmonic_quality_−ε1/ε2_at_633_nm": 0.18, "colour_CIELAB": {"L*": 82, "a*": 1, "b*": 6, "C*": 6}, "sunlight_absorbed_by_an_opaque_piece_percent": 38, "daylight_through_a_10_nm_film_percent": 19, "absorption_of_a_small_sphere_in_water_um2_per_um3": {"400 to 700 nm": 14, "700 to 1350 nm": 3.4}, "mean_interband_ε2_from_800_to_2500_nm": 49}, "ground_state": {"method": "r²SCAN", "program": "dft", "energy_above_hull_meV_per_atom": 116, "magnetic_order": "ferromagnetic"}, "notes_on_the_results": {"notes": ["The mean ε₁ first rises through zero at 0.40 eV, but with an ε₂ of 71 that is too damped to count as a plasmon. The lowest zero that is sharp, or has little loss, is the plasmon at 16.06 eV.", "Up to 8 eV, the mean ε₂ of the transitions between bands has a local peak of 14 at 4.4 eV. It is already over 1 at 0.3 eV, the lowest energy that is looked at, so no onset is given. A clear window, in which it stays under 1 just above the plasmon, is looked for only where the plasmon lies under 5 eV.", "The absorption of a small sphere of it in water has no strong, clear peak between 0.5 and 5 eV, but rises to 52 μm² per μm³ by 5 eV. The sphere's plasmon needs ε₁ near −3.5 and a small ε₂."]}, "run_times": {"this_property": ["r²SCAN single point with independent-particle optics (6 atoms, 10×10×10 k-mesh, 110 bands, k·p interpolation between the k-points, spin-polarised): 81 s on 4 vCPUs (AMD EPYC)."]}}